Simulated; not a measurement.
{"formula": "ScPd2Al3", "space_group": "P6/mmm", "property": "electric field gradients and quadrupole couplings", "method": {"name": "r²SCAN", "program": "our DFT code", "known_error": "In our tests on 74 crystals, 83 quadrupole couplings of various elements lay typically 10% from the measured ones, and within 25% four times in five, though small ones can be far off."}, "notes": ["The gradients are for atoms at rest. Vzz is the tensor's principal value of largest size. A coupling is the size of eQVzz/h, for the isotope's tabulated quadrupole moment Q (Stone, IAEA, INDC(NDS)-0833, 2021).", "The gradient at Pd is what is left of large parts that cancel. In our repeats of gradients over 0.3 × 10²¹ V/m² that passed our other checks, our DFT code's and VASP's sizes differed by over a quarter at 3 of 36 sites of Pd and 12 of 55 of Pt."], "caution": "Some of these results are doubtful; see the notes after them.", "values": {"sites": {"Sc": {"Vzz_1e21_V_per_m2": 2.94, "asymmetry": 0.0, "isotope": "45Sc", "quadrupole_coupling_size_MHz": 15.7, "highest_NQR_line_MHz": 3.36}, "Pd": {"Vzz_1e21_V_per_m2": -0.21, "asymmetry": 0.0, "isotope": "105Pd", "quadrupole_coupling_size_MHz": 3.39, "highest_NQR_line_MHz": 1.02}, "Al": {"Vzz_1e21_V_per_m2": 2.22, "asymmetry": 0.88, "Vzz_axis": "at right angles to c", "isotope": "27Al", "quadrupole_coupling_size_MHz": 7.86, "highest_NQR_line_MHz": 2.12}}}, "structure": {"cell": {"a": 5.246, "c": 4.177}, "sites": [["Sc", "1a", 0, 0, 0], ["Pd", "2c", "1/3", "2/3", 0], ["Al", "3g", 0.5, 0, 0.5]], "relaxed_in": "r²SCAN", "starting_structure": "a calculated one from the Alexandria database"}, "ground_state": {"method": "r²SCAN", "program": "our DFT code", "energy_above_hull_meV_per_atom": 47, "magnetic_order": "none"}, "notes_on_the_results": {"notes": ["By Löwdin's projections, Al's p orbital along the axis of Vzz holds 0.80 electrons, and the two across it 0.84 each on average. These counts move charge from anions to cations, so they compare only between sites with like neighbours, and to about 0.03 electron. In our tests an imbalance of under 0.2 electron followed the gradient poorly.", "At Sc and Pd, a coarser mesh of k-points may change the gradient by up to a quarter, or by 0.04 × 10²¹ V/m² where it is small.", "Where the asymmetry is near 1, Vzz's sign and axis say little."]}, "run_times": {"this_property": ["Our DFT code, r²SCAN single point with electric field gradients (6 atoms, 5,120 k-points): 6 s on 16 vCPUs (AMD EPYC).", "Our DFT code, r²SCAN single point with electric field gradients (6 atoms, 2,160 k-points): 11 s on 4 vCPUs (AMD EPYC).", "Our DFT code, r²SCAN single point (6 atoms, 1,200 k-points): 9 s on 4 vCPUs (AMD EPYC).", "Together these used 2.9 vCPU-minutes."]}}